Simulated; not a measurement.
{"formula": "La2ZnP", "space_group": "Cmcm", "property": "orbital make-up of the electronic states", "method": {"name": "r²SCAN+rVV10, with Löwdin's projections of the states", "program": "our DFT code", "known_error": "In our tests on 61 crystals, our DFT code and VASP agreed within 0.05 eV on a centre and 1 point on a share nine times in ten, but another choice of orbitals often changes a share by 10 to 60% of itself, and typically moves a centre by 0.1 eV, or by 0.3 for an early metal's d and 0.7 for a metal's p."}, "notes": ["Our DFT code projects the states on free atoms' orbitals, made orthogonal by Löwdin's method, and our own script averages over energy, so counts and shares are approximate.", "A shell's centre is the mean energy of the middle 80% of its filled states, over all its element's atoms, and its marks are the means around their 10% and 90% points. Its count includes its share of the bonds, so a formally empty shell has one too.", "In our tests against measurement (in arXiv:1505.05245 and arXiv:2007.11150), r²SCAN put the d states of Zn and Cd 1.6 to 3.2 eV too high.", "Energies are from the Fermi level, and states are counted down to −12 eV, or −17 for La 5d, Zn 3d and P 3p. A shell may have gaps between its marks, so its centre is a mean and needn't be a level. Weight in a distant band can pull a mark far out, and the centre too.", "Densities of states are of both spins, and are converged to about 5%, except beside narrow peaks and in dips. Those at the Fermi level are averaged over about 0.1 eV, so beside a steep edge they take in its tail.", "The rest of the states lies in shells that aren't named, such as most elements' outer s, or in no orbital, as between the atoms. Most metals' empty p shells aren't projected on, so their neighbours' counts and shares take in part of that weight.", "The d shell of La is wide enough to take in part of the neighbours' states, so its weight in the filled states and at the Fermi level can be too high.", "The f shell of La is empty in the free atom, so its count is mixed in from other states, and its weight in the filled states and at the Fermi level depends much on the projection."], "caution": "The crystal's structure or ground state is in some doubt; see the notes after the results.", "structure": {"cell": {"a": 4.177, "b": 24.83, "c": 4.322}, "sites": [["La", "4c", 0, 0.0718, 0.25], ["La", "4c", 0, 0.309, 0.25], ["Zn", "4c", 0, 0.4683, 0.25], ["P", "4c", 0, 0.1894, 0.25]], "relaxed_in": "r²SCAN+rVV10", "starting_structure": "a calculated one from the Alexandria database"}, "values": {"filled_shells": {"La 5d": {"electrons_per_atom": 2.2, "centre_eV": -1.85, "lower_mark_eV": null, "upper_mark_eV": -0.2}, "La 4f": {"electrons_per_atom": 0.1, "centre_eV": -1.6, "lower_mark_eV": -4.8, "upper_mark_eV": -0.2}, "Zn 3d": {"electrons_per_atom": 9.9, "centre_eV": -7.12, "lower_mark_eV": -7.4, "upper_mark_eV": -6.9}, "P 3p": {"electrons_per_atom": 3.8, "centre_eV": -2.35, "lower_mark_eV": -3.2, "upper_mark_eV": -1.6}}, "states_at_the_fermi_level_per_eV_per_atom": 0.77, "mean_states_per_eV_per_atom_in_ranges_from_the_fermi_level": {"−1.5 to 0 eV": 0.52, "−0.3 to 0 eV": 0.88, "0 to 0.3 eV": 0.63, "0 to 1.5 eV": 0.77}, "shares_at_the_fermi_level_percent": {"La 5d": 68, "La 4f": 5, "P 3p": 3, "the rest": 23}, "states_at_the_fermi_level_per_eV_per_atom_of_its_element": {"La 5d": 1.04, "La 4f": 0.08, "Zn 3d": 0.013, "P 3p": 0.097}}, "ground_state": {"method": "r²SCAN+rVV10", "program": "our DFT code", "energy_above_hull_meV_per_atom": 47, "magnetic_order": "ferromagnetic"}, "notes_on_the_results": {"notes": ["Part of La 5d lies far down, among the s bands, which pull its lower mark down to −6.1 eV, so that isn't given as a value.", "Within 1.5 eV of the Fermi level the density of states, per eV and atom and averaged over about 0.1 eV, is highest (1.23) at +1.35 eV. Within 1.5 eV of the Fermi level it is lowest (0.24) at −1.20 eV.", "The remaining notes are on the crystal's structure and ground state.", "DFT often gives a metal weak moments that the real one lacks, so this one's may not be real."]}, "run_times": {"this_property": ["Our DFT code, r²SCAN+rVV10 single point with density of states (8 atoms, 648 k-points, 3,840-point k-mesh for the density of states, spin-polarised): 2.3 min on 16 vCPUs (AMD EPYC)."]}}